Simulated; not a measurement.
{"formula": "LaCrC", "space_group": "P4/nmm", "property": "plasma frequency and Fermi velocity", "method": {"name": "r²SCAN+rVV10", "program": "The DFT code and BoltzTraP2 26.3.1", "known_error": "In our tests on 28 metals, its plasma frequencies missed the measured ones by 13% in the median and were mostly too high, most of all in the magnets Fe and FeSn, at 1.7 and 2.6 times the measured."}, "notes": ["BoltzTraP2 interpolated the bands from 120 irreducible k-points. The sums over the Fermi surface are at 300 K, without spin–orbit coupling. The plasma frequency is Drude's, unscreened. All electrons are taken to have one mean free path λ, which isn't calculated. Correlations that make electrons heavier are left out.", "These are the figures of the magnetic order that is given, and can change much with that order.", "The remaining notes are on the crystal's structure and ground state.", "r²SCAN puts the magnetic metals Cr, Fe and Co too low in energy beside many of their compounds, so one that has been made can seem unstable, most of all where that element is among its competing phases.", "r²SCAN+rVV10 can give a metal moments that are too large, or that the real one lacks, and can choose the wrong order."], "structure": {"origin_choice": 2, "cell": {"a": 3.391, "c": 9.175}, "sites": [["La", "2c", 0.25, 0.25, 0.29], ["Cr", "2a", 0.75, 0.25, 0], ["C", "2c", 0.25, 0.25, 0.8637]], "relaxed_in": "r²SCAN+rVV10", "starting_structure": "a calculated one from the Alexandria database"}, "values": {"plasma_frequency_eV": 3.58, "rms_fermi_velocity_1e5_m_per_s": 3.57, "resistivity_times_mean_free_path_1e-16_ohm_m2": 14.5, "lowest_plasma_frequency_eV": 1.95, "highest_plasma_frequency_eV": 4.16, "resistivity_times_mean_free_path_along_best_axis_1e-16_ohm_m2": 10.9, "resistivity_times_mean_free_path_along_worst_axis_1e-16_ohm_m2": 44.1}, "ground_state": {"method": "r²SCAN+rVV10", "program": "dft", "energy_above_hull_meV_per_atom": 58, "magnetic_order": "antiferromagnetic"}, "notes_on_the_results": {"notes": ["The plasma frequency is 4.16 eV in the ab plane and 1.95 along c, with a root mean square of 3.58. On their own k-mesh, these sums have 0.68 states per eV and atom at the Fermi level.", "The resistivity times λ is 10.9 × 10⁻¹⁶ Ω m² in the ab plane and 44.1 along c, with a harmonic mean of 14.5."]}, "run_times": {"this_property": ["r²SCAN+rVV10 single point with band energies, 3 runs (12 atoms, 484 k-points, spin-polarised): from 17 s (bands at 56 k-points) to 41 s (bands at 320 k-points) on 16 vCPUs (AMD EPYC), summing to 83 s.", "BoltzTraP2, band interpolation and Boltzmann transport, 2 runs (12 atoms, 16 bands): 5 s (56 irreducible k-points) and 6 s (120 irreducible k-points) on 4 vCPUs (AMD EPYC).", "Together these used 23 vCPU-minutes."]}}